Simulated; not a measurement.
{"formula": "Ni2FeRhO6", "space_group": "R3", "property": "band gap", "method": {"name": "HSE06, without phonons or spin–orbit coupling", "program": "dft", "known_error": "In our tests on 44 magnetic insulators of 3d metals, HSE06 missed the measured gap, mostly an edge of absorption, by 0.7 eV on average, and was usually too wide."}, "notes": ["The least direct gap is taken within one spin.", "HSE06's band edges were sought on its k-mesh, at points where the ground state's bands lie at or near their edges, and where its own levels pointed to a narrower gap. So a place that symmetry doesn't fix is usually taken from those bands, and is only rough.", "An atomic sphere holds only a third to three quarters of a 4d or 5d ion's spin.", "Coordinates of k are in the reciprocal axes of the conventional cell.", "The remaining notes are on the crystal's structure and ground state.", "r²SCAN+U can choose the wrong magnetic order, or give one to a crystal that really has none."], "caution": "Some of these results are doubtful; see the notes after them.", "structure": {"cell": {"a": 5.031, "c": 13.607}, "sites": [["Ni", "3a", 0, 0, 0], ["Ni", "3a", 0, 0, 0.4944], ["Fe", "3a", 0, 0, 0.203], ["Rh", "3a", 0, 0, 0.6938], ["O", "9b", 0.0314, 0.6698, 0.2649], ["O", "9b", 0.0316, 0.3543, 0.7637]], "relaxed_in": "r²SCAN+U (U = 2.4 eV on Ni and 2.5 eV on Fe)", "starting_structure": "a calculated one from the Alexandria database"}, "values": {"band_gap_eV": 0.11, "gap_type": "indirect", "valence_top_at": "near k = (0.5, −0.21, 0.45)", "conduction_bottom_at": "near k = (0.46, −0.15, 0.5)", "least_direct_gap_eV": 0.16, "least_direct_gap_at": "near k = (0.45, −0.15, 0.5)", "sizes_of_the_largest_moments_within_atomic_spheres_μB": {"Fe": 3.95, "Ni": 1.5, "Rh": 0.48, "O": 0.12}}, "ground_state": {"method": "r²SCAN+U", "program": "dft", "energy_above_hull_meV_per_atom": 68, "band_gap_eV": 0.0, "magnetic_order": "ferrimagnetic"}, "notes_on_the_results": {"notes": ["At their nearest, the two edges' k-points lie 0.09 Å⁻¹ apart.", "Both edges belong to the majority spin.", "HSE06 can hold up moments and open a false gap in a compound of a 4d or 5d metal that is really a metal, as many ruthenates and molybdates are.", "The remaining notes are on the crystal's structure and ground state.", "The Fe ions lie on a symmetry axis and, by a rough count from the net moment, may have their d level partly filled, and no run started from a Jahn–Teller distortion that alternates from ion to ion. So r²SCAN+U could have missed a gap that needs such a distortion, or an order of the orbitals or charges.", "The crystal comes out as a metal with its U, which suits insulators: a U favours moments, and an order of charges or orbitals that would open a gap can be missed.", "The ground state leaves out spin–orbit coupling, which is strong on Rh, and can change or remove the moments, and with them the order and any gap."]}, "run_times": {"this_property": ["HSE06 single point with band energies, 5 runs (10 atoms, 196 k-points, spin-polarised): from 1.7 min to 2.1 min (both of those: bands at 14 k-points) on 16 vCPUs (AMD EPYC), summing to 9.2 min.", "PBEsol+U single point, 4 runs (10 atoms, 3×3×3 k-mesh, spin-polarised): 6 to 10 s each on 4 vCPUs (AMD EPYC), summing to 29 s.", "PBEsol+U search for the lowest filling of the orbitals (10 atoms, 3×3×3 k-mesh, spin-polarised, light settings): 11 s on 4 vCPUs (AMD EPYC).", "Together these used 2.5 vCPU-hours."]}}